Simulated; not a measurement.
{"formula": "VO2", "space_group": "P4/ncc", "property": "altermagnetism and spin splitting", "method": {"name": "r²SCAN+U (U = 1 eV on V)", "program": "dft", "known_error": "Its classing of a given order agreed with a second analysis for all 137 antiferromagnets in our tests, and r²SCAN overstated the largest splitting by 40% in the one metal that we set against photoemission (Yang et al., arXiv:2405.12575)."}, "notes": ["In the calculated order, spins are opposed in all of the V–V pairs at 2.87 Å and in none at 3.10 Å. The real crystal's pattern can be another.", "A mean splitting is over a k-mesh with points where symmetry allows no splitting, which in our tests made it typically 5% too low, and can hide most of a small one.", "The search can miss an order that alternates from cell to cell, which would be no altermagnet. In our tests on 166 altermagnets that such a search had put below all other sorts of order, a missed one cut that lead by over 25% in a quarter of them, and lay below the altermagnet in two.", "The remaining notes are on the crystal's structure and ground state.", "r²SCAN+U can choose the wrong magnetic order, or give one to a crystal that really has none.", "A U can give moments to a compound with one d electron that really has none, as it does the metal SrVO₃, and VO₂, whose ions really pair."], "caution": "The crystal's structure or ground state is in some doubt; see the notes after the results.", "values": {"is_altermagnet": true, "largest_spin_moment_within_a_sphere_μB": 0.73, "wave_type": "g", "mean_splitting_in_the_top_1_eV_of_filled_states_eV": 0.002, "mean_splitting_in_the_bottom_1_eV_of_empty_states_eV": 0.002, "largest_splitting_in_those_filled_states_eV": 0.017, "is_clearly_below_other_sorts_of_order": false, "best_other_order_less_best_altermagnet_meV_per_magnetic_atom": 0.2}, "structure": {"origin_choice": 2, "cell": {"a": 8.463, "c": 7.63}, "sites": [["V", "16g", 0.0475, 0.7272, 0.1256], ["O", "16g", 0.0905, 0.0889, 0.3757], ["O", "16g", 0.0981, 0.744, 0.3756]], "relaxed_in": "r²SCAN+U (U = 1 eV on V)", "starting_structure": "a calculated one from the Materials Project"}, "ground_state": {"method": "r²SCAN+U", "program": "dft", "energy_above_hull_meV_per_atom": 15, "magnetic_order": "antiferromagnetic"}, "notes_on_the_results": {"notes": ["It is an altermagnet, of g-wave type. No translation or inversion takes one spin's atoms to the other's, but a twofold rotation does. So the two spins' bands are split, with a sign that changes across four surfaces through Γ. Of the orders that were searched, the best that isn't an altermagnet lies within 0.5 meV per V of it, which is too close to rank.", "The splittings leave out spin–orbit coupling, and are between each band and the same band of the other spin at its k-point. The largest splitting found in the top 1 eV of the filled states is 0.017 eV, between −0.36 and −0.34 eV from the valence top, at a point near k = (0.37, 0.12, 0.5). Bands are paired in order of energy, which understates a splitting where they cross. Here k is in the reciprocal axes of the conventional cell.", "The remaining notes are on the crystal's structure and ground state.", "The crystal lies 15 meV per atom above another structure of this formula, one from our own calculations in space group P2_1/c.", "Another structure of this formula, a measured one (COD 3000344) in space group P2_1/c, lies 6 meV per atom below the crystal."]}}